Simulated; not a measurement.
{"material": "amorphous Si₈₇Al₁₃ oxide", "family": "silicate glasses and oxynitrides", "design": {"base": "Si", "second": "Al", "second_percent": 13, "third": null, "third_percent": 0, "fourth": null, "fourth_percent": 0, "nitrogen": 0}, "nominal_atomic_percent": {"Al": 4.43, "O": 65.93, "Si": 29.64}, "method": "One cell of this glass, which learned potentials quenched from the melt and DFT then relaxed. One cell's values scatter about the glass's. Springs kept the hot anions from pairing. So fast a quench leaves more disorder than a real glass has, and the composition may really crystallise or unmix. VASP then calculated the cells in r²SCAN+rVV10 at one k-point, without spin. A cell counts as relaxed if no force is over 0.15 eV/Å. A learned potential proposes how the ions follow a strain or a field, and directions in which it slides are pinned. That can leave one cell's modulus a fifth too high. The moduli are Voigt's averages, an upper bound. Neighbours are counted within 1.32 times the cation's usual distance to its three nearest anions, and their means are over the cations. The mean bond length averages each kind of bond's median. The formation energy is from the elements' crystals and molecules, whose runs had their own cutoff and k-meshes, with no correction. The electrons' responses are plain r²SCAN's. The spectrum is of independent electrons on a finer mesh, with the empty bands raised by HSE06's shift. Tauc's line is fitted where α is 30,000 to 200,000 per cm, and no gap is given where it ends well below the cells' lowest transitions. The index is at 633 nm, from ε∞ in a finite field, with that spectrum's dispersion.", "check_against_measurements": {"summary": "Against measurements on dense films and bulk glasses of oxides and oxynitrides, this method's mean error, and its root-mean-square error in a change, were: density 1% low and 5% (45 cases); Young's modulus 18% low and 21% (29 cases); index 1% high and 3% (34 cases); dielectric constant κ 3% low and 37% (76 cases); Tauc gap 13% low and 23% (31 cases, and 1 with no value). Over amorphous materials of all sorts, they were 1% high and 2% for 50 bond lengths, and 1% high and 13% for 53 coordination numbers. No formation energy or thermal conductivity was compared.", "properties": {"density": {"bar": "met", "least_change_taken_as_resolved": "12%"}, "Young's modulus": {"bar": "missed, with an error in a change of 21% (23% among films), against a bar of 11% and 64% for predicting no change", "least_change_taken_as_resolved": "26%"}, "refractive index": {"bar": "missed, with an error in a change of 4.1% among films, against a bar of 3.5% and 19% for predicting no change", "least_change_taken_as_resolved": "7%"}, "dielectric constant κ": {"bar": "missed, with an error in a change of 37% (45% among films), against a bar of 15% and 90% for predicting no change", "least_change_taken_as_resolved": "57%"}, "Tauc gap": {"bar": "missed, with an error in a change of 23%, against a bar of 9% and 39% for predicting no change", "least_change_taken_as_resolved": "26%"}, "mean bond length": {"bar": "missed, with an error in a change of 2.7% among films, against a bar of 2% and 22% for predicting no change", "least_change_taken_as_resolved": "4%"}, "mean coordination number": {"bar": "missed, with an error in a change of 13% (15% among films), against a bar of 10% and 69% for predicting no change", "least_change_taken_as_resolved": "17%"}}}, "atoms_in_the_cell": {"Al": 6, "O": 67, "Si": 29}, "density_g_per_cm3": 2.229, "youngs_modulus_gpa": 74.221, "mean_coordination": 4.057, "mean_bond_length_angstrom": 1.646, "formation_energy_ev_per_atom": -2.961, "static_dielectric_constant": 4.114, "refractive_index": 1.469, "tauc_gap_ev": 6.97, "bulk_modulus_gpa": 47.141, "shear_modulus_gpa": 29.986, "electronic_dielectric_constant": 2.134, "hse06_gap_between_levels_at_gamma_ev": 6.096, "failures": [], "structure_from_the_learned_potential": {"cubic_cell_side_angstrom": 11.529, "positions_angstrom": {"Al": [[2.57, 2.565, 0.018], [3.502, 1.264, 8.914], [8.907, 7.809, 3.097], [3.177, 11.314, 2.024], [10.728, 6.557, 11.088], [5.792, 7.756, 2.774]], "O": [[6.561, 10.867, 7.435], [6.379, 3.06, 10.981], [7.462, 7.263, 2.11], [7.045, 1.936, 7.394], [8.132, 5.984, 8.826], [4.45, 0.869, 2.468], [4.477, 10.219, 0.716], [1.101, 8.371, 3.112], [6.013, 9.729, 10.218], [9.259, 7.637, 7.223], [4.363, 9.905, 6.125], [10.959, 3.958, 1.951], [1.289, 8.826, 9.993], [6.599, 0.764, 9.643], [6.337, 2.705, 2.006], [10.831, 1.988, 8.519], [9.133, 6.452, 0.183], [5.799, 4.8, 8.74], [2.052, 0.83, 1.046], [3.936, 1.439, 10.727], [0.224, 10.752, 0.032], [3.312, 4.426, 7.923], [10.891, 0.056, 6.616], [6.004, 0.67, 0.376], [8.716, 2.914, 0.888], [0.034, 10.257, 4.509], [8.762, 7.295, 4.706], [3.691, 8.12, 10.584], [7.045, 5.024, 0.943], [8.886, 0.406, 8.23], [4.113, 11.418, 8.17], [0.273, 5.247, 11.398], [2.885, 8.545, 7.988], [4.451, 7.743, 1.627], [9.228, 9.691, 5.8], [9.346, 0.32, 4.505], [4.859, 2.46, 8.835], [6.872, 8.406, 6.04], [4.318, 7.369, 6.195], [7.116, 0.269, 2.742], [2.967, 3.888, 10.447], [6.642, 7.324, 11.213], [2.213, 6.337, 9.358], [9.519, 2.23, 6.203], [2.276, 9.346, 0.878], [9.412, 2.594, 3.416], [2.438, 10.581, 3.38], [5.246, 3.433, 6.392], [10.838, 1.38, 1.349], [0.893, 4.012, 8.943], [8.29, 8.514, 9.516], [5.172, 0.869, 5.863], [0.103, 7.975, 0.603], [5.983, 7.481, 8.723], [0.846, 1.893, 10.744], [10.339, 7.047, 2.57], [5.711, 6.756, 4.148], [7.266, 2.209, 4.843], [1.91, 3.53, 1.293], [1.928, 1.632, 8.447], [8.8, 9.557, 2.92], [7.234, 10.002, 0.909], [6.126, 9.412, 3.188], [6.503, 5.966, 6.598], [1.179, 5.965, 2.152], [10.546, 7.068, 9.464], [2.118, 8.863, 5.461]], "Si": [[0.711, 2.42, 9.103], [5.996, 10.546, 0.076], [0.754, 4.639, 1.285], [7.636, 6.499, 0.66], [3.766, 8.684, 0.567], [10.277, 10.786, 5.319], [7.297, 0.558, 8.193], [9.136, 7.301, 8.772], [0.925, 9.274, 11.488], [7.382, 10.181, 2.559], [8.505, 8.255, 5.938], [6.639, 6.063, 8.203], [6.739, 8.288, 9.912], [9.981, 2.701, 1.909], [2.347, 4.724, 9.226], [4.817, 3.849, 7.907], [2.54, 7.919, 9.418], [5.035, 11.122, 6.886], [0.51, 0.777, 0.463], [8.869, 1.846, 4.738], [7.179, 3.448, 0.824], [5.59, 1.816, 10.371], [6.175, 2.137, 6.043], [5.857, 7.156, 5.679], [10.03, 1.193, 7.369], [5.951, 1.149, 2.055], [1.458, 9.564, 4.148], [3.39, 8.655, 6.444], [0.311, 7.317, 2.241]]}}, "structure_relaxed_by_dft": {"cubic_cell_side_angstrom": 11.512, "positions_angstrom": {"Al": [[2.577, 2.549, 0.021], [3.487, 1.243, 8.905], [8.898, 7.798, 3.085], [3.175, 11.299, 2.017], [10.721, 6.542, 11.07], [5.788, 7.743, 2.768]], "O": [[6.553, 10.839, 7.425], [6.361, 3.065, 10.965], [7.455, 7.263, 2.103], [7.029, 1.929, 7.382], [8.123, 5.979, 8.822], [4.44, 0.871, 2.468], [4.467, 10.213, 0.726], [1.096, 8.359, 3.102], [5.996, 9.722, 10.202], [9.243, 7.629, 7.211], [4.357, 9.879, 6.104], [10.952, 3.953, 1.935], [1.291, 8.82, 9.975], [6.593, 0.762, 9.635], [6.326, 2.71, 2.008], [10.805, 1.989, 8.514], [9.121, 6.451, 0.17], [5.796, 4.778, 8.734], [2.049, 0.817, 1.036], [3.928, 1.43, 10.713], [0.208, 10.73, 0.038], [3.306, 4.434, 7.91], [10.883, 0.061, 6.607], [5.994, 0.676, 0.381], [8.701, 2.92, 0.876], [0.029, 10.235, 4.5], [8.742, 7.292, 4.695], [3.694, 8.12, 10.567], [7.03, 5.029, 0.947], [8.874, 0.397, 8.217], [4.109, 11.383, 8.165], [0.288, 5.24, 11.378], [2.889, 8.527, 7.973], [4.444, 7.736, 1.632], [9.204, 9.691, 5.798], [9.336, 0.328, 4.495], [4.84, 2.446, 8.819], [6.855, 8.392, 6.039], [4.311, 7.341, 6.182], [7.111, 0.275, 2.743], [2.965, 3.863, 10.423], [6.625, 7.322, 11.195], [2.211, 6.331, 9.362], [9.499, 2.233, 6.196], [2.268, 9.333, 0.874], [9.395, 2.603, 3.406], [2.434, 10.561, 3.37], [5.234, 3.43, 6.38], [10.813, 1.378, 1.347], [0.886, 4.013, 8.927], [8.271, 8.512, 9.494], [5.16, 0.862, 5.858], [0.103, 7.951, 0.601], [5.966, 7.463, 8.705], [0.844, 1.89, 10.73], [10.326, 7.024, 2.567], [5.72, 6.739, 4.138], [7.249, 2.201, 4.831], [1.929, 3.517, 1.294], [1.92, 1.627, 8.436], [8.801, 9.545, 2.919], [7.226, 9.988, 0.911], [6.125, 9.395, 3.19], [6.506, 5.946, 6.59], [1.199, 5.953, 2.149], [10.539, 7.068, 9.451], [2.109, 8.839, 5.451]], "Si": [[0.705, 2.419, 9.092], [5.988, 10.538, 0.078], [0.774, 4.625, 1.283], [7.625, 6.498, 0.656], [3.759, 8.678, 0.57], [10.262, 10.776, 5.311], [7.286, 0.551, 8.183], [9.127, 7.297, 8.76], [0.914, 9.258, 11.471], [7.38, 10.171, 2.559], [8.489, 8.252, 5.93], [6.628, 6.043, 8.196], [6.717, 8.283, 9.89], [9.964, 2.705, 1.9], [2.34, 4.719, 9.216], [4.802, 3.838, 7.895], [2.542, 7.91, 9.405], [5.026, 11.093, 6.876], [0.502, 0.777, 0.462], [8.855, 1.856, 4.727], [7.163, 3.452, 0.823], [5.578, 1.816, 10.354], [6.159, 2.134, 6.031], [5.852, 7.133, 5.671], [10.014, 1.197, 7.36], [5.942, 1.154, 2.06], [1.455, 9.548, 4.139], [3.385, 8.63, 6.428], [0.316, 7.295, 2.24]]}}, "run_times": ["melt and quench on the learned potential PET-MAD-S 1.6 (with VASP's single points, to correct its pressure), 5 runs (97 to 100 atoms): 4,462 to 6,325 s each on 4 vCPUs (AMD EPYC).", "r²SCAN+rVV10 relaxation in VASP, 6 runs (97 to 102 atoms): 259 to 662 s each on 16 vCPUs (AMD EPYC, Intel Xeon).", "r²SCAN response to a field in VASP, 4 runs (97 to 102 atoms): 709 to 1,346 s each on 16 vCPUs (AMD EPYC, Intel Xeon).", "r²SCAN+rVV10 force constants in VASP, 4 runs (97 to 102 atoms): 455 to 784 s each on 16 vCPUs (AMD EPYC).", "r²SCAN+rVV10 elastic constants in VASP, 6 runs (97 to 102 atoms): 612 to 1,342 s each on 16 vCPUs (AMD EPYC, Intel Xeon).", "HSE06 levels in VASP, 4 runs (97 to 102 atoms): 96 to 162 s each on 16 vCPUs (AMD EPYC).", "r²SCAN optical spectrum in VASP, 4 runs (97 to 102 atoms): 371 to 768 s each on 16 vCPUs (AMD EPYC, Intel Xeon).", "r²SCAN response to a field in VASP (again, by damped steps, as the Born charges had missed their sum rule), 3 runs (97 to 102 atoms): 1,264 to 1,522 s each on 16 vCPUs (AMD EPYC).", "melt and quench on the learned potential PET-MAD-S 1.6 (102 atoms): 3,644 s on 4 vCPUs (Intel Xeon)."]}